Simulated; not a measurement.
{"formula": "CaHfF6", "space_group": "Cmme", "property": "lattice thermal conductivity", "of": {"temperature_K": 300}, "method": {"name": "harmonic phonons by finite displacements in r²SCAN", "program": "Our DFT code for the forces and phonopy 4.13 for the interpolation, with our own scripts for the force constants and sums", "known_error": "In our tests of r²SCAN, 11 of 136 crystals with a measured structure had an imaginary mode, and in 7 crystals whose lowest mode was at 20i to 73i cm⁻¹, VASP's lay within 9 cm⁻¹ of it."}, "notes": ["The values leave out spin–orbit coupling.", "The remaining notes are on the crystal's structure and ground state.", "The gap of a halide in r²SCAN is typically 25 to 35% too narrow, by our tests."], "caution": "Some of these results are doubtful; see the notes after them.", "values": {"conductivity_W_per_m_K": null}, "structure": {"cell": {"a": 7.453, "b": 10.535, "c": 5.16}, "sites": [["Ca", "4g", 0, 0.25, 0.469], ["Hf", "4a", 0.25, 0, 0], ["F", "8m", 0, 0.0834, 0.1585], ["F", "16o", 0.1822, 0.1288, 0.7301]], "relaxed_in": "r²SCAN", "starting_structure": "a calculated one from the Open Quantum Materials Database"}, "ground_state": {"method": "r²SCAN", "program": "our DFT code", "energy_above_hull_meV_per_atom": 13, "magnetic_order": "none"}, "notes_on_the_results": {"notes": ["No conductivity was calculated, since the Boltzmann equation needs every phonon to be real.", "There are imaginary modes at 4 of the 6 wavevectors that were calculated. The lowest calculated mode is 36i cm⁻¹ at Γ. It has 100% of its kinetic energy on F. F moves furthest. So the crystal would distort at 0 K, unless zero-point motion prevents it. Heat can make such a structure stable, which harmonic phonons can't show.", "The remaining notes are on the crystal's structure and ground state.", "Another structure of this formula, one from our own calculations in space group P4_2/m, lies 7 meV per atom below the crystal."]}, "run_times": {"this_property": ["Our DFT code, r²SCAN single point, 15 runs (16 atoms, 64 k-points): 20 to 46 s each on 4 vCPUs (Intel Xeon), summing to 9.9 min.", "Our DFT code, r²SCAN single point, 45 runs (32 atoms, 32 k-points): 12 to 44 s each on 16 vCPUs (Intel Xeon), summing to 17 min.", "Our DFT code, r²SCAN DFPT permittivity and Born charges with their ground state (16 atoms, 54 k-points, further k-points of its own for the field's response): 18 s on 16 vCPUs (Intel Xeon).", "phonopy, phonon spectrum and thermal properties from given force constants (16 atoms): 4 s on 4 vCPUs (AMD EPYC).", "phonopy, phonon density of states from given force constants (16 atoms): 2 s on 4 vCPUs (AMD EPYC).", "Together these used 5.2 vCPU-hours."]}}